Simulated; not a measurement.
{"formula": "MoCr3N", "space_group": "Pm-3m", "property": "Bader charges", "method": {"name": "r²SCAN, with Bader's analysis of the density", "program": "our DFT code", "known_error": "In our tests on over 100 crystals, our DFT code's and VASP's mean charges of an element differed by 0.01 e in the median, and by about 0.3 e at most, in perchlorates, where our DFT code's match a calculation with all the electrons."}, "notes": ["A Bader charge is not an oxidation state: in a salt it's usually smaller, and in an alloy it also counts how the atoms share the space.", "Our own script averages the atoms' charges, and gives any maximum of the density on a bond between two like atoms of a non-metal or metalloid to those atoms.", "Electrons between the atoms, as in an electride, count as an atom's unless the density has a maximum there.", "The remaining notes are on the crystal's structure and ground state.", "r²SCAN can give a metal moments that are too large, or that the real one lacks, and can choose the wrong order."], "values": {"mean_charges_e": {"Mo": -0.19, "Cr": 0.63, "N": -1.69}, "mean_basin_volumes_Å3": {"Mo": 17.4, "Cr": 10.7, "N": 8.6}}, "structure": {"cell": {"a": 3.872}, "sites": [["Mo", "1a", 0, 0, 0], ["Cr", "3c", 0, 0.5, 0.5], ["N", "1b", 0.5, 0.5, 0.5]], "relaxed_in": "r²SCAN", "starting_structure": "a calculated one from the Alexandria database"}, "ground_state": {"method": "r²SCAN", "program": "our DFT code", "energy_above_hull_meV_per_atom": 319, "magnetic_order": "antiferromagnetic"}, "run_times": {"this_property": ["Our DFT code, r²SCAN single point with Bader charges (10 atoms, 9×9×9 k-mesh, spin-polarised): 37 s on 16 vCPUs (Intel Xeon)."]}}